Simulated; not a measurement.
{"material": "amorphous SiO₂/largely crystalline HfO₂ with an oxide layer of Al, at 3.6×10¹⁴ cations/cm²", "family": "thinner and thicker dipole layers between amorphous silica and largely crystalline hafnia", "design": {"dopant": "Al", "codopant": null, "share": 50, "cations": 4}, "added_cations_1e14_per_cm2": {"Al": 3.63}, "method": "Learned potentials made this structure. NEP89 quenched the two films, and PET-MAD relaxed them, and then, with every mass set to 25 u, melted the middle of the stack at 5000 K, held it at 3200 K for 4.5 ps, cooled it to 1400 K in 9 ps and then to 100 K, and relaxed it. r²SCAN at 500 eV (PAW, Γ point, dipole correction) then relaxed it for up to 12 steps, towards 0.12 eV/Å. Atoms tagged 0 stayed where the potentials put them, and those tagged 2 moved as one body. The undoped stacks' and crystalline oxides' values were calculated beforehand in the DFT code, with the same PAW files. A threshold shift is the vacuum step of a blank, which is the same stack with a layer of HfO₂, less this stack's. The blank's layer has as many cations as this one. What HSE06 adds to the blank is taken from a blank with eight. No cell was tested for whether bonds still join the silica to the hafnia.", "check_against_measurements": "At this dose the method failed its check. With La, Al and Y, mean shifts from the blank were 0.165 V off, where predicting no shift gives 0.166, though the three came out in the measured order. From the stack with no layer, which wasn't the check's zero, they were 0.05 V off. The measured values were interpolated or scaled from other doses, and the other elements and quantities are unchecked at this one. Measured with Al alone, in other stacks: +40 mV for each 10¹⁴/cm² (Suarez-Segovia et al., IEEE Electron Device Letters), and +0.12 V for 0.56 nm of its oxide (Zheng et al., IEEE Transactions on Electron Devices, 2022).", "limits": "There is no silicon channel, gate metal or fixed charge, and the layer was put at the interface by hand. The potentials have no explicit long-range electrostatics. PET-MAD's energies favour large dipoles more than r²SCAN's do, so it probably exaggerates differences between layers. The slab's free faces can set its gap. The melt's height is fixed by an assumed volume for each oxide, which the added thickness mostly repeats.", "note": "This is one small glass. Its step scatters from glass to glass by 0.6 to 1.2 V, depending on the layer, so only the mean of many is a prediction. A state's shares are as the DFT code divides it among the atoms, and another division would give other shares.", "zero_of_the_shifts": "The blank only adds HfO₂ to HfO₂, which should shift nothing, yet its vacuum step lies 0.21 ± 0.05 V from that of the stack with no layer, for an unknown cause. So the zero of these shifts is unsure by about that much, and those from the blank were mostly more negative than the measured ones.", "threshold_shift_of_all_cells_V": {"mean": 0.254, "standard_error": 0.081, "cells": 128, "mean_from_the_stack_with_no_layer": 0.468}, "r2SCAN": {"vacuum_step_hafnia_less_silica_eV": -2.136, "slab_gap_eV": 4.473, "highest_filled_state_shares": {"O": 0.96, "Si": 0.02, "Hf": 0.01, "Al": 0.01}, "lowest_empty_state_shares": {"O": 0.42, "Si": 0.0, "Hf": 0.58, "Al": 0.0}, "threshold_shift_V": 0.43, "largest_force_left_eV_per_angstrom": 0.115, "dopants": {"Al": {"effective_coordination_number": 4.33, "oxygen_bond_angstrom": 1.802, "share_of_its_oxygens_on_Si": 0.47, "share_of_its_oxygens_on_Hf": 0.67}}, "Si_O_Si_bridges": 42, "oxygens_on_one_Si": 12, "O_O_bonds": 0}, "structure_from_the_learned_potentials": {"cell_angstrom": [10.5, 10.5, 28.0], "elements": "O O O O O Si Si O Si Si Si Si O O O O O O Si O O O Si O Si Si O Si Si O O O O O O Si O O O O Si O O O O Si Si Si O O O Si Si Si O O O O O O O Si O O O Si O O Si Si O O Hf Hf O Hf Hf O Hf O O O O O Hf O O O O Hf O O Hf Hf Hf Hf Hf O Hf O O Hf Hf O O O O O O O O Hf O O Hf O Hf O O O O O Hf O O Hf O O O O O Hf O O O O Hf O Hf O O O Hf O O O Al O O Al O Al O Al", "tags": "1110001010101101001111000100110001011100111010110101001111011100011100002121211222111211111221211111222121112222222222212111111221222111211212221111111111", "positions_angstrom": [[7.632, 0.988, 10.052], [0.968, 7.968, 9.7], [9.026, 7.783, 13.181], [3.056, 2.138, 5.573], [9.836, 2.84, 7.866], [6.588, 8.017, 8.823], [8.432, 7.21, 14.61], [6.633, 6.939, 7.619], [2.588, 8.24, 9.572], [5.746, 5.693, 7.131], [8.475, 5.1, 11.232], [9.728, 3.36, 6.312], [9.127, 9.576, 10.95], [3.568, 3.38, 16.569], [7.892, 8.933, 8.668], [2.14, 1.038, 12.285], [4.562, 0.267, 6.741], [6.863, 2.815, 7.806], [6.283, 7.036, 11.595], [1.318, 3.418, 11.615], [5.682, 2.747, 10.121], [6.155, 7.04, 10.008], [1.737, 2.535, 6.407], [1.404, 1.349, 7.483], [3.181, 6.99, 6.986], [0.302, 6.536, 10.096], [0.522, 5.616, 8.815], [4.098, 9.515, 7.607], [8.371, 9.028, 12.297], [4.158, 10.039, 12.908], [2.936, 9.624, 8.759], [5.341, 8.984, 8.496], [10.031, 4.957, 6.437], [10.109, 1.52, 12.422], [1.696, 6.51, 6.585], [0.924, 1.849, 11.554], [3.062, 8.388, 11.115], [3.258, 8.024, 14.027], [3.284, 7.019, 8.621], [5.412, 4.876, 8.492], [3.194, 0.793, 13.49], [0.632, 1.534, 9.984], [8.472, 0.754, 15.396], [1.871, 3.975, 7.176], [5.165, 4.399, 14.852], [6.883, 3.196, 6.211], [0.731, 4.734, 12.333], [4.589, 2.953, 15.258], [3.531, 8.483, 6.484], [1.129, 4.794, 13.89], [0.426, 2.668, 5.451], [3.8, 8.397, 12.559], [5.512, 3.273, 8.606], [0.095, 1.511, 8.439], [9.198, 6.336, 10.403], [8.394, 8.45, 15.669], [1.112, 6.011, 11.412], [6.874, 6.728, 14.661], [6.562, 4.777, 6.082], [7.149, 2.288, 12.335], [6.961, 8.476, 11.814], [8.523, 10.218, 9.519], [9.449, 0.382, 8.341], [4.343, 6.039, 6.406], [8.344, 2.953, 5.604], [7.162, 2.412, 10.737], [3.876, 2.195, 13.974], [4.899, 7.199, 12.365], [0.892, 5.282, 7.277], [4.426, 1.811, 6.364], [4.299, 2.592, 7.787], [5.72, 2.302, 5.516], [7.382, 1.816, 22.119], [8.584, 1.762, 13.595], [2.129, 0.673, 22.538], [0.509, 8.153, 18.43], [3.882, 1.823, 22.118], [5.53, 9.336, 18.942], [9.373, 0.3, 17.114], [2.126, 5.926, 22.546], [0.379, 3.076, 20.54], [9.129, 8.366, 22.488], [6.084, 7.21, 17.657], [2.707, 0.132, 14.932], [0.434, 2.833, 18.33], [5.634, 0.672, 22.542], [9.161, 3.215, 14.699], [5.82, 2.052, 15.8], [9.0, 1.925, 18.264], [7.282, 3.208, 18.454], [5.982, 1.727, 18.389], [0.377, 5.602, 20.731], [3.877, 7.076, 22.116], [2.14, 0.176, 17.19], [9.13, 9.734, 21.009], [5.88, 5.757, 16.067], [7.355, 8.553, 18.426], [7.414, 4.724, 16.972], [9.273, 5.619, 17.331], [5.588, 9.832, 15.408], [9.127, 5.924, 22.549], [0.378, 1.819, 22.119], [5.631, 9.737, 21.013], [5.521, 4.169, 18.898], [5.629, 5.928, 22.545], [0.426, 9.442, 16.895], [8.973, 7.168, 18.448], [2.109, 4.222, 18.804], [7.382, 0.351, 20.721], [5.629, 3.115, 22.493], [9.13, 3.111, 22.501], [2.128, 9.74, 21.01], [2.126, 8.368, 22.482], [0.378, 8.328, 20.529], [7.38, 7.073, 22.118], [0.378, 0.354, 20.723], [9.129, 4.483, 21.026], [7.389, 3.074, 20.54], [5.625, 8.369, 22.488], [2.068, 9.509, 18.895], [3.88, 8.328, 20.53], [9.58, 4.656, 12.34], [2.216, 5.472, 17.267], [2.335, 6.927, 18.688], [0.539, 1.463, 16.802], [4.007, 2.594, 18.445], [0.568, 6.643, 17.053], [7.384, 8.323, 20.532], [3.878, 5.601, 20.733], [2.119, 1.712, 18.673], [3.883, 0.354, 20.726], [5.629, 4.489, 21.023], [2.131, 3.114, 22.493], [4.029, 0.82, 17.361], [0.378, 4.23, 16.678], [9.248, 4.324, 18.876], [0.377, 7.075, 22.115], [3.994, 6.227, 16.816], [4.105, 7.908, 18.297], [9.128, 0.668, 22.539], [9.224, 9.601, 18.864], [7.381, 5.6, 20.732], [2.126, 4.487, 21.022], [3.881, 3.076, 20.536], [7.942, 10.144, 13.391], [7.28, 10.185, 17.18], [10.298, 4.436, 14.924], [8.088, 3.755, 10.395], [7.165, 5.729, 11.968], [5.725, 0.63, 16.9], [3.382, 8.888, 16.756], [3.895, 9.254, 15.105], [9.317, 5.956, 15.195], [7.375, 9.837, 15.161]]}, "structure_after_r2SCAN": {"cell_angstrom": [10.5, 10.5, 28.0], "elements": "O O O O O Si Si O Si Si Si Si O O O O O O Si O O O Si O Si Si O Si Si O O O O O O Si O O O O Si O O O O Si Si Si O O O Si Si Si O O O O O O O Si O O O Si O O Si Si O O Hf Hf O Hf Hf O Hf O O O O O Hf O O O O Hf O O Hf Hf Hf Hf Hf O Hf O O Hf Hf O O O O O O O O Hf O O Hf O Hf O O O O O Hf O O Hf O O O O O Hf O O O O Hf O Hf O O O Hf O O O Al O O Al O Al O Al", "tags": "1110001010101101001111000100110001011100111010110101001111011100011100002121211222111211111221211111222121112222222222212111111221222111211212221111111111", "positions_angstrom": [[7.622, 1.002, 10.026], [0.969, 8.012, 9.661], [9.21, 7.906, 13.101], [3.056, 2.138, 5.573], [9.836, 2.84, 7.866], [6.588, 8.017, 8.823], [8.613, 7.324, 14.51], [6.633, 6.939, 7.619], [2.595, 8.242, 9.558], [5.746, 5.693, 7.131], [8.525, 5.104, 11.165], [9.728, 3.36, 6.312], [9.195, 9.637, 10.885], [3.797, 3.483, 16.377], [7.892, 8.933, 8.668], [2.306, 1.102, 12.172], [4.562, 0.267, 6.741], [6.863, 2.815, 7.806], [6.369, 7.04, 11.598], [1.456, 3.463, 11.468], [5.682, 2.758, 10.123], [6.187, 7.043, 10.017], [1.737, 2.535, 6.407], [1.404, 1.349, 7.483], [3.181, 6.99, 6.986], [0.313, 6.582, 10.058], [0.522, 5.616, 8.815], [4.098, 9.515, 7.607], [8.463, 9.098, 12.233], [4.299, 10.067, 12.813], [2.936, 9.624, 8.759], [5.341, 8.984, 8.496], [10.031, 4.957, 6.437], [10.281, 1.604, 12.432], [1.696, 6.51, 6.585], [1.053, 1.895, 11.49], [3.09, 8.379, 11.096], [3.328, 8.118, 13.979], [3.284, 7.019, 8.621], [5.412, 4.876, 8.492], [3.382, 0.876, 13.356], [0.658, 1.523, 9.965], [8.707, 0.82, 15.249], [1.871, 3.975, 7.176], [5.41, 4.486, 14.688], [6.883, 3.196, 6.211], [0.83, 4.745, 12.206], [4.822, 3.041, 15.08], [3.531, 8.483, 6.484], [1.247, 4.795, 13.755], [0.426, 2.668, 5.451], [3.881, 8.424, 12.503], [5.512, 3.273, 8.606], [0.095, 1.511, 8.439], [9.215, 6.382, 10.375], [8.561, 8.54, 15.603], [1.164, 6.069, 11.348], [7.049, 6.862, 14.53], [6.562, 4.777, 6.082], [7.227, 2.345, 12.29], [7.073, 8.467, 11.796], [8.511, 10.235, 9.491], [9.449, 0.382, 8.341], [4.343, 6.039, 6.406], [8.344, 2.953, 5.604], [7.181, 2.442, 10.692], [4.102, 2.267, 13.81], [4.982, 7.23, 12.358], [0.892, 5.282, 7.277], [4.426, 1.811, 6.364], [4.299, 2.592, 7.787], [5.72, 2.302, 5.516], [7.587, 1.957, 21.935], [8.704, 1.878, 13.519], [2.334, 0.814, 22.354], [0.712, 8.292, 18.249], [4.087, 1.964, 21.935], [5.735, 9.477, 18.75], [9.59, 0.438, 16.965], [2.331, 6.067, 22.362], [0.584, 3.217, 20.356], [9.334, 8.507, 22.304], [6.283, 7.318, 17.514], [2.892, 0.258, 14.812], [0.637, 2.975, 18.163], [5.839, 0.813, 22.358], [9.222, 3.342, 14.643], [6.048, 2.131, 15.633], [9.198, 2.068, 18.102], [7.485, 3.336, 18.272], [6.177, 1.868, 18.234], [0.582, 5.742, 20.548], [4.082, 7.217, 21.932], [2.34, 0.323, 17.034], [9.335, 9.875, 20.826], [6.062, 5.867, 15.916], [7.56, 8.674, 18.237], [7.609, 4.873, 16.822], [9.461, 5.762, 17.185], [5.757, 9.925, 15.304], [9.332, 6.065, 22.365], [0.584, 1.96, 21.935], [5.836, 9.878, 20.829], [5.721, 4.314, 18.709], [5.834, 6.069, 22.362], [0.636, 9.58, 16.723], [9.177, 7.297, 18.308], [2.324, 4.363, 18.616], [7.587, 0.492, 20.537], [5.834, 3.255, 22.309], [9.335, 3.252, 22.318], [2.334, 9.881, 20.826], [2.331, 8.508, 22.298], [0.583, 8.468, 20.345], [7.585, 7.214, 21.934], [0.583, 0.495, 20.54], [9.334, 4.624, 20.843], [7.594, 3.215, 20.356], [5.83, 8.51, 22.304], [2.262, 9.65, 18.731], [4.085, 8.469, 20.346], [9.679, 4.615, 12.21], [2.4, 5.629, 17.089], [2.529, 7.064, 18.51], [0.739, 1.611, 16.645], [4.203, 2.738, 18.272], [0.75, 6.787, 16.883], [7.589, 8.464, 20.348], [4.083, 5.741, 20.549], [2.321, 1.856, 18.513], [4.088, 0.495, 20.542], [5.834, 4.629, 20.84], [2.336, 3.255, 22.31], [4.225, 0.959, 17.21], [0.562, 4.36, 16.53], [9.451, 4.463, 18.713], [0.582, 7.216, 21.932], [4.185, 6.36, 16.638], [4.314, 8.03, 18.136], [9.333, 0.808, 22.356], [9.425, 9.731, 18.687], [7.586, 5.741, 20.548], [2.331, 4.628, 20.838], [4.086, 3.217, 20.353], [8.013, 10.232, 13.292], [7.48, 10.332, 17.028], [10.422, 4.511, 14.805], [8.099, 3.782, 10.312], [7.246, 5.726, 11.959], [5.912, 0.739, 16.779], [3.569, 9.017, 16.628], [4.071, 9.363, 14.976], [9.5, 6.067, 15.055], [7.544, 9.936, 15.066]]}, "run_times": ["melt and quench of 2 cells with the learned potential PET-MAD, 64 runs (154 atoms): 1,910 to 7,190 s each on 4 vCPUs (AMD EPYC, Intel Xeon).", "r²SCAN relaxation, 128 runs (154 atoms): 103 to 840 s each on 16 vCPUs (AMD EPYC, Intel Xeon).", "HSE06 single point, 4 runs (154 atoms): 361 to 595 s each on 16 vCPUs (AMD EPYC)."]}